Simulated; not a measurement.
{"series": "CHCHCCH* → C2H2* + CHC*, on the clean faces of conductors", "what_changes": "the face", "about": "These values are gathered from the members' own records, and the series may have further members that aren't given here. A pair of members is compared in the methods that have both. The methods disagree on it if two put it in opposite orders, each by more than any stated margin, and it's otherwise too close to tell if one is within that margin. Signs are counted likewise. A percentage is null where the mean size is within the margin. Agreement between methods doesn't show that they're right.", "quantities": [{"quantity": "the reaction's energy, in eV", "methods_and_checks": ["Plane-wave PAW DFT. rev-vdW-DF2 made the structures and vibrations, from starts that learned potentials proposed, and r²SCAN+rVV10, optB88-vdW and RPBE are single points on those structures. optB88-vdW is close kin to rev-vdW-DF2, so their agreement shows little, and RPBE has no dispersion, so it binds large fragments too weakly. A star marks what is adsorbed. Each fragment is alone in its cell on a clean face, where a film that grows is crowded and rough. Energies are electronic, with no zero-point energy unless they say so. Against 9 binding energies of H, O and small molecules on Ru, Rh and Ir, derived from measurements, the mean absolute error was 0.33 eV (29% of the mean size) in rev-vdW-DF2, 0.49 (43%) in r²SCAN+rVV10, 0.33 (29%) in optB88-vdW and 0.29 (25%) in RPBE. In rev-vdW-DF2, all of them were too strong. RPBE's error is mostly that of NH₃ and two alkanes, which it binds too weakly or not at all. In rev-vdW-DF2, 7 differences between them of over 0.2 eV (0.61 on average) were 25% off, and 100% had the right sign. So rev-vdW-DF2 missed our pass mark (0.2 eV and 25%, with differences under 50% off and 85% right in sign). Trends between faces are barely tested. No measured case had a halogen, a precursor or a large ligand, or was on Mo or a compound."], "members": [{"member": "HfN(100)", "rev-vdW-DF2": 0.76, "r²SCAN+rVV10": 0.64, "optB88-vdW": 0.61, "RPBE": 0.55}, {"member": "Ir(100)", "rev-vdW-DF2": -0.27, "r²SCAN+rVV10": -0.34, "optB88-vdW": -0.25, "RPBE": -0.29}, {"member": "IrSi(011)", "rev-vdW-DF2": 0.89, "r²SCAN+rVV10": 0.67, "optB88-vdW": 1.0, "RPBE": 0.98}, {"member": "Mo(110)", "rev-vdW-DF2": -0.95, "r²SCAN+rVV10": -1.09, "optB88-vdW": -0.95, "RPBE": -0.97}, {"member": "NiAl(100)", "rev-vdW-DF2": 0.16, "r²SCAN+rVV10": 0.16, "optB88-vdW": 0.12, "RPBE": 0.27}], "agreement": {"margin": 0.05, "all methods but RPBE": {"on_each_member's_sign": {"agree": 5, "disagree": 0}, "on_each_pair's_order": {"agree": 9, "disagree": 0, "too_close_to_tell": 1}}, "all methods": {"on_each_member's_sign": {"agree": 5, "disagree": 0}, "on_each_pair's_order": {"agree": 9, "disagree": 0, "too_close_to_tell": 1}}, "r²SCAN+rVV10 against rev-vdW-DF2": {"on_each_member's_sign": {"agree": 5, "disagree": 0}, "on_each_pair's_order": {"agree": 9, "disagree": 0, "too_close_to_tell": 1}, "mean_difference": -0.11, "mean_absolute_difference_as_percent_of_the_mean_size": 18.2, "mean_absolute_difference_in_changes_between_members_as_percent_of_their_mean_size": 10.8}, "optB88-vdW against rev-vdW-DF2": {"on_each_member's_sign": {"agree": 5, "disagree": 0}, "on_each_pair's_order": {"agree": 10, "disagree": 0}, "mean_difference": -0.012, "mean_absolute_difference_as_percent_of_the_mean_size": 10.6, "mean_absolute_difference_in_changes_between_members_as_percent_of_their_mean_size": 12.3}, "RPBE against rev-vdW-DF2": {"on_each_member's_sign": {"agree": 5, "disagree": 0}, "on_each_pair's_order": {"agree": 10, "disagree": 0}, "mean_difference": -0.01, "mean_absolute_difference_as_percent_of_the_mean_size": 14.9, "mean_absolute_difference_in_changes_between_members_as_percent_of_their_mean_size": 15.9}}}, {"quantity": "the barrier, as the rise from the reactants to the highest of them, the top and the products, in eV", "methods_and_checks": ["Plane-wave PAW DFT. rev-vdW-DF2 made the structures and vibrations, from starts that learned potentials proposed, and r²SCAN+rVV10, optB88-vdW and RPBE are single points on those structures. optB88-vdW is close kin to rev-vdW-DF2, so their agreement shows little, and RPBE has no dispersion, so it binds large fragments too weakly. A star marks what is adsorbed. Each fragment is alone in its cell on a clean face, where a film that grows is crowded and rough. Energies are electronic, with no zero-point energy unless they say so. Against 15 barriers of small molecules on Ru, Rh, Ir and NiAl, derived from measurements (three are those of functionals that match molecular beams, one of them RPBE), the mean absolute error was 0.41 eV (46% of the mean size) in rev-vdW-DF2, 0.50 (55%) in r²SCAN+rVV10, 0.35 (39%) in optB88-vdW and 0.16 (18%) in RPBE. On average rev-vdW-DF2 put the 7 from the gas 0.56 eV (77%) too low, the 5 splittings on the surface 0.29 eV (31%) too low and the 3 recombinations 0.28 eV (22%) too high. In rev-vdW-DF2, 29 differences between them of over 0.2 eV (0.87 on average) were 58% off, and 86% had the right sign. So rev-vdW-DF2 missed our pass mark (0.2 eV and 25%, with differences under 50% off and 85% right in sign). RPBE met it. Trends between faces are barely tested. No measured case had a halogen, a precursor or a large ligand, or was on Mo or a silicide."], "members": [{"member": "HfN(100)", "rev-vdW-DF2": 1.34, "r²SCAN+rVV10": 1.35, "optB88-vdW": 1.3, "RPBE": 1.43}, {"member": "Ir(100)", "rev-vdW-DF2": 1.2, "r²SCAN+rVV10": 1.23, "optB88-vdW": 1.21, "RPBE": 1.21}, {"member": "IrSi(011)", "rev-vdW-DF2": 2.29, "r²SCAN+rVV10": 2.32, "optB88-vdW": 2.39, "RPBE": 2.43}, {"member": "Mo(110)", "rev-vdW-DF2": 0.41, "r²SCAN+rVV10": 0.4, "optB88-vdW": 0.46, "RPBE": 0.46}, {"member": "NiAl(100)", "rev-vdW-DF2": 1.64, "r²SCAN+rVV10": 1.63, "optB88-vdW": 1.65, "RPBE": 1.76}], "agreement": {"margin": 0.05, "all methods but RPBE": {"on_each_member's_sign": {"agree": 5, "disagree": 0}, "on_each_pair's_order": {"agree": 10, "disagree": 0}}, "all methods": {"on_each_member's_sign": {"agree": 5, "disagree": 0}, "on_each_pair's_order": {"agree": 10, "disagree": 0}}, "r²SCAN+rVV10 against rev-vdW-DF2": {"on_each_member's_sign": {"agree": 5, "disagree": 0}, "on_each_pair's_order": {"agree": 10, "disagree": 0}, "mean_difference": 0.01, "mean_absolute_difference_as_percent_of_the_mean_size": 1.3, "mean_absolute_difference_in_changes_between_members_as_percent_of_their_mean_size": 2.9}, "optB88-vdW against rev-vdW-DF2": {"on_each_member's_sign": {"agree": 5, "disagree": 0}, "on_each_pair's_order": {"agree": 10, "disagree": 0}, "mean_difference": 0.026, "mean_absolute_difference_as_percent_of_the_mean_size": 3.1, "mean_absolute_difference_in_changes_between_members_as_percent_of_their_mean_size": 7.6}, "RPBE against rev-vdW-DF2": {"on_each_member's_sign": {"agree": 5, "disagree": 0}, "on_each_pair's_order": {"agree": 10, "disagree": 0}, "mean_difference": 0.082, "mean_absolute_difference_as_percent_of_the_mean_size": 6.0, "mean_absolute_difference_in_changes_between_members_as_percent_of_their_mean_size": 7.9}}}]}